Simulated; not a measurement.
{"formula": "Ag2Au5Ga", "space_group": "Pbam", "property": "Bader charges", "method": {"name": "r²SCAN, with Bader's analysis of the density", "program": "our DFT code", "known_error": "In our tests on over 100 crystals, our DFT code's and VASP's mean charges of an element differed by 0.01 e in the median, and by about 0.3 e at most, in perchlorates, where our DFT code's match a calculation with all the electrons."}, "notes": ["Sites are numbered by element in the order of the structure's list, and are given only where an element's atoms differ by 0.05 e or more.", "A Bader charge is not an oxidation state: in a salt it's usually smaller, and in an alloy it also counts how the atoms share the space.", "Our own script averages the atoms' charges, and gives any maximum of the density on a bond between two like atoms of a non-metal or metalloid to those atoms.", "Electrons between the atoms, as in an electride, count as an atom's unless the density has a maximum there.", "The values leave out spin–orbit coupling."], "values": {"mean_charges_e": {"Ag": 0.27, "Au": -0.26, "Ga": 0.75}, "charges_of_unlike_sites_e": {"Au1": -0.27, "Au2": -0.28, "Au3": -0.22}, "mean_basin_volumes_Å3": {"Ag": 15.3, "Au": 19.1, "Ga": 12.3}}, "structure": {"cell": {"a": 5.662, "b": 11.225, "c": 4.353}, "sites": [["Ag", "4g", 0.1832, 0.1432, 0], ["Au", "2b", 0, 0, 0.5], ["Au", "4g", 0.1911, 0.3983, 0], ["Au", "4h", 0.047, 0.7378, 0.5], ["Ga", "2d", 0, 0.5, 0.5]], "relaxed_in": "r²SCAN", "starting_structure": "a calculated one from the Alexandria database"}, "ground_state": {"method": "r²SCAN", "program": "our DFT code", "energy_above_hull_meV_per_atom": 28, "magnetic_order": "none"}, "run_times": {"this_property": ["Our DFT code, r²SCAN single point with Bader charges (16 atoms, 336 k-points): 29 s on 16 vCPUs (Intel Xeon)."]}}